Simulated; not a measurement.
{"stack_from_the_bottom_up": "Cu(111) | about 7.5 Cl atoms per nm² | Ru(0001)", "subject": "The electrical resistance and the adhesion of a join that holds foreign atoms, such as an etch, a precursor or the air leaves, as at the floor of a via in a chip's wiring.", "series": ["Cu(111) | about 7.5 Cl atoms per nm² | another conductor (what changes is that conductor, and with it the match of the lattices)", "Ru(0001) | about 7.5 Cl atoms per nm² | another conductor (what changes is that conductor, and with it the match of the lattices)", "About 7.5 foreign atoms per nm² between Cu(111) and Ru(0001) (what changes is their element)"], "method": {"structure": "Plane-wave PAW r²SCAN in our DFT code, at 0 K, with a smooth cutoff centred on 450 eV and no spin–orbit coupling. The slab has 133 atoms and 74 Å², with vacuum beyond it and a dipole correction. Its crystals share one plane lattice, at which each bulk was relaxed along the normal. Each lead's outer planes keep that bulk's spacing, and the upper ones move as one block. The rest was relaxed with 12 k-points in the plane and 0.2 eV of Gaussian smearing, without spin.", "search": "The learned potentials PET-MAD-XS and PET-MAD proposed forms, in 1,980 relaxations and short anneals. Those varied each crystal's translation and twin, the foreign atoms' places, and the number of each lead's atoms at its face (by whole formula units), which come from or go to its bulk. 4 of 4 independent searches ended within 0.01 J/m² of PET-MAD's lowest. r²SCAN relaxed 13 forms, and the lowest that kept both leads' crystals whole is given. The faces, their orientation and the repeat were chosen, and the foreign atoms were kept at the join and from forming a gas's molecules, so their loss wasn't tried.", "resistance": "Landauer transmission at zero bias between two semi-infinite perfect crystals, from plane-wave PAW DFT in our DFT code, in r²SCAN, PBEsol and LAK (the meta-GGA of Lebeda, Aschebrock and Kümmel), all on one structure. The junction's potential comes from a slab of 270 atoms, with about 15 Å or more of each crystal, k-points that span 38 Å or more, a Gaussian smearing of 0.1 eV and no search for lower electronic states. Each crystal's potential comes from a bulk run of its own. The plane waves fade out smoothly around 450 eV in r²SCAN, 390 eV in PBEsol and 570 eV in LAK. The conductance per area, G, is averaged over the electrons' energies at 300 K, with the atoms at rest, and is summed over 74 inequivalent k-points in r²SCAN, on a fixed mesh of 12×12. With G₁ and G₂ the perfect crystals' ballistic conductances, the specific resistance is 1/G − (1/G₁ + 1/G₂)/2, a formula that takes the arriving electrons' directions to be randomised. 1 fΩ m² is 10⁻¹⁵ Ω m².", "adhesion": "The work of separation is the least that was found for a cut at the join, with the foreign atoms free to take any place on either face, so a fast crack may need more. The leads' atoms only relax after each such move, though that can rebuild a face. None comes from or goes to the bulk on parting, so the faces keep any vacancies of the join. The potentials relaxed 1,051 partings, and r²SCAN their best 6. Those came from two independent searches, whose works agreed within 0.01 J/m². They tried other places for the foreign atoms only in cuts that ran among them or within about a plane of the nearest, though then from any depth, and only relaxed the other cuts. Since that had left out the cut between the two conductors, two more searches tried other places there too, in 750 partings. r²SCAN relaxed 6 of those, and none was over 0.01 J/m² lower. Each half keeps the stack's plane lattice, and was shaken and relaxed by r²SCAN, with no other search for reconstructions. The energies are single points with 24 k-points and 0.15 eV of smearing, extrapolated to none, each with a search for lower electronic states, which tries other magnetic orders in r²SCAN only. PBEsol and RPBE use r²SCAN's structures, scaled evenly to their own mean volume of the two leads."}, "checks_and_errors": {"resistance": "This method missed its lab check. On sharp joins of 27 pairs of elemental metals, the main method differed from the resistances measured in cold, mostly sputtered multilayers by a factor of 1.8 on average, with 16 too high, and several off by over threefold. A magnet counted by a quarter of the sum of its two spins' resistances. Without the 4 pairs that mix most in those samples the mean factor was 1.6. Where two pairs' measurements differ by over 75%, it ordered them rightly 83% of the time. Through a layer of h-BN it was many orders of magnitude under the one measurement, whose transferred sheet may not have been in clean contact. We found no usable measurement for a conducting liner, a residue or a compound's join. As a second code, SIESTA with TBtrans repeated 88 of our smaller junctions in PBEsol, on the same structures and by the same formula. Of those, 53 had a liner or residue, and 81 were drawn at random. It gave no result on 2 more. It hadn't finished 2 more. Our DFT code's whole resistance differed from SIESTA's by a median 1.9%, and by at most 17%.", "adhesion": "Works of adhesion missed our lab check, on 12 similar pairs, nearly all with Cu. Clean cells at 0 K differed from the measurements, most of which were made hot, by 99% of their size on average (10 too high).", "our_tests_of_these_stacks": "In 12 stacks, longer leads with refined k-points moved the resistance by under 4%, but by 9% through graphene. In eight, denser k-points moved the work by under 1%. The structure is far less sure. Nearly tied forms have differed twofold in resistance. In ten such joins a repeat of 1.6 to 2 times the area, with nearly the same amount, changed the resistance by a median 11% and by up to 33%. It changed the work by a median 11% and by up to 43%, except that the weakest join's doubled. Those changes include any misses of the searches. In 12 drawn at random, a search of twice the effort from another seed ended over 0.01 J/m² lower twice and higher twice, by up to 0.09 J/m² (about 4% of a typical work). ", "limits": "A join with foreign atoms is in the lowest form that was found with the conductors' faces free to rearrange, and not as a process would leave it. Leads of one conductor are aligned or twinned, so their clean join has no ordinary grain boundary and little or no resistance, whereas two conductors' has its own. The repeat is too small for wide islands. Semilocal functionals can make an oxide or a halide conduct too well."}, "layers_in_r²SCAN": {"lower Cu": {"crystal": "fcc", "surface_cells": 13, "principal_strains_in_the_plane_percent": [1.4, 1.4], "strain_along_the_normal_percent": -1.0}, "Cl": {"atoms": {"Cl": 5}, "atoms_per_nm2": 6.8, "range_of_their_heights_A": 0.47}, "upper Ru": {"crystal": "hcp", "surface_cells": 12, "principal_strains_in_the_plane_percent": [-1.3, -1.3], "strain_along_the_normal_percent": 0.7, "least_angle_between_its_closest_rows_and_those_of_the_crystal_below_deg": 16}, "atoms_added_to_the_lower_and_the_upper_lead's_perfect_face": [3, 0]}, "resistance": {"by_method": {"r²SCAN": {"specific_resistance_fOhm_m2": 2.7, "conductance_per_fOhm_m2": 0.2911, "perfect_crystal's_ballistic_conductance_per_fOhm_m2": {"lower Cu": 1.11, "upper Ru": 1.73}, "percent_of_channels_reflected": {"lower Cu": 73.8, "upper Ru": 83.2}, "percent_that_must_reflect_for_want_of_a_channel_at_the_same_wavevector_of_this_cell": {"lower Cu": 0.0, "upper Ru": 36.0}, "change_in_the_resistance_on_every_other_k_point_percent": -6.0}, "PBEsol": {"specific_resistance_fOhm_m2": 2.48, "conductance_per_fOhm_m2": 0.3105, "perfect_crystal's_ballistic_conductance_per_fOhm_m2": {"lower Cu": 1.11, "upper Ru": 1.72}, "percent_of_channels_reflected": {"lower Cu": 72.0, "upper Ru": 81.9}, "percent_that_must_reflect_for_want_of_a_channel_at_the_same_wavevector_of_this_cell": {"lower Cu": 0.0, "upper Ru": 35.0}, "change_in_the_resistance_on_every_other_k_point_percent": -5.4}, "LAK": {"specific_resistance_fOhm_m2": 2.84, "conductance_per_fOhm_m2": 0.2794, "perfect_crystal's_ballistic_conductance_per_fOhm_m2": {"lower Cu": 1.11, "upper Ru": 1.74}, "percent_of_channels_reflected": {"lower Cu": 74.9, "upper Ru": 83.9}, "percent_that_must_reflect_for_want_of_a_channel_at_the_same_wavevector_of_this_cell": {"lower Cu": 0.0, "upper Ru": 36.0}, "change_in_the_resistance_on_every_other_k_point_percent": -5.7}}, "range_across_methods_as_percent_of_their_mean": 13.6, "what_it_adds_to_a_via_of_10_by_10_nm_in_r²SCAN_ohm": 27.0}, "adhesion": {"the weakest cut": {"work_of_separation_J_m2": {"r²SCAN": 0.8, "PBEsol": 0.91, "RPBE": 0.14}, "Cl_atoms_on_each_half": {"lower": 2, "upper": 3}, "outer_layers_of_each_relaxed_half_ending_at_its_face": {"lower": "13 Cu / 4 Cu / 2 Cl", "upper": "12 Ru / 12 Cu / 3 Cl"}, "work_functions_of_the_parted_faces_in_r²SCAN_eV": {"lower half": 5.48, "upper half": 5.03}}}, "other_low_forms": [{"r²SCAN_energy_over_the_given_form_J_m2": 0.011, "atoms_added_to_the_lower_and_the_upper_lead's_perfect_face": [4, 0], "r²SCAN_specific_resistance_fOhm_m2": 2.73}, {"r²SCAN_energy_over_the_given_form_J_m2": 0.017, "atoms_added_to_the_lower_and_the_upper_lead's_perfect_face": [4, 0], "r²SCAN_specific_resistance_fOhm_m2": 2.56}], "with_copper_for_comparison": {"Cu(111) | about 7.5 Cl atoms per nm² | Cu(111)": {"specific_resistance_fOhm_m2": {"r²SCAN": 3.69, "PBEsol": 2.92, "LAK": 4.34}, "work_of_separation_J_m2": {"r²SCAN": 0.26, "PBEsol": 0.26}}}, "bonds_and_charges_in_r²SCAN": {"Cl": {"its_atoms": {"Cl": {"atoms": 5, "mean_bader_charge_e": -0.6}}, "their_neighbours": {"Cl-Cl": {"shortest_A": 3.13}, "Cl-Cu": {"shortest_A": 2.24, "within_2.81_A": {"for_each_atom": 4.2, "mean_A": 2.46}}}, "the_leads'_atoms_within_its_range_of_heights": {"Cu": {"atoms": 4, "mean_bader_charge_e": 0.14}}, "the_leads'_atoms_that_it_touches_beyond_that_range": {"Cu": {"atoms": 17, "mean_bader_charge_e": 0.13}}}, "the leads' deeper relaxed planes": {"lower Cu": {"Cu": {"atoms": 18, "mean_bader_charge_e": 0.02}}, "upper Ru": {"Ru": {"atoms": 24, "mean_bader_charge_e": 0.01}}}, "net_bader_charge_e_per_nm2": {"Cl": -4.0}}, "notes": ["From the bottom up, the repeat's layers of atoms around the Cl are 13 Cu / 13 Cu / 5 Cl + 4 Cu / 12 Cu / 12 Ru, with 2.0, 2.2, 2.1 and 2.1 Å between their mean heights. The plane there that the fewest bonds between the leads' atoms cross has 27% as many as in the lower crystal, counting a bond as fading from 2.72 to 3.04 Å.", "A small or negative work, as in RPBE, is unsure, since these methods have no long-range dispersion and only r²SCAN relaxed the gap."], "structure": {"about": "The relaxed slab. Its first 26 atoms and its next 24 are perfect crystal, which the lower and the upper lead continue.", "cell_A": [[9.2419, 0.0, 0.0], [-4.621, 8.0038, 0.0], [0.0, 0.0, 35.0]], "atoms_A": [["Cu", 4.976, 4.104, 8.544], ["Cu", 4.266, 6.567, 8.544], ["Cu", 8.176, 1.026, 8.544], ["Cu", -1.777, 3.489, 8.544], ["Cu", -2.488, 5.952, 8.544], ["Cu", 1.422, 0.41, 8.544], ["Cu", 0.711, 2.873, 8.544], ["Cu", 0.0, 5.336, 8.544], ["Cu", -0.711, 7.799, 8.544], ["Cu", 3.199, 2.257, 8.544], ["Cu", 2.488, 4.72, 8.544], ["Cu", 1.777, 7.183, 8.544], ["Cu", 5.687, 1.642, 8.544], ["Cu", 3.91, 5.131, 6.5], ["Cu", 3.199, 7.593, 6.5], ["Cu", 7.109, 2.052, 6.5], ["Cu", 6.398, 4.515, 6.5], ["Cu", -3.555, 6.978, 6.5], ["Cu", 0.355, 1.437, 6.5], ["Cu", -0.355, 3.899, 6.5], ["Cu", -1.066, 6.362, 6.5], ["Cu", 2.844, 0.821, 6.5], ["Cu", 2.133, 3.284, 6.5], ["Cu", 1.422, 5.746, 6.5], ["Cu", 5.332, 0.205, 6.5], ["Cu", 4.621, 2.668, 6.5], ["Ru", 4.398, 0.143, 25.46], ["Ru", 2.087, 6.813, 25.46], ["Ru", 4.398, 5.479, 25.46], ["Ru", 6.708, 4.145, 25.46], ["Ru", -0.223, 2.811, 25.46], ["Ru", 2.087, 1.477, 25.46], ["Ru", -2.534, 6.813, 25.46], ["Ru", -0.223, 5.479, 25.46], ["Ru", 2.087, 4.145, 25.46], ["Ru", 4.398, 2.811, 25.46], ["Ru", 6.708, 1.477, 25.46], ["Ru", 9.019, 0.143, 25.46], ["Ru", 5.938, 0.143, 27.606], ["Ru", 3.628, 6.813, 27.606], ["Ru", 5.938, 5.479, 27.606], ["Ru", -0.993, 4.145, 27.606], ["Ru", 1.317, 2.811, 27.606], ["Ru", 3.628, 1.477, 27.606], ["Ru", -0.993, 6.813, 27.606], ["Ru", 1.317, 5.479, 27.606], ["Ru", 3.628, 4.145, 27.606], ["Ru", 5.938, 2.811, 27.606], ["Ru", 8.248, 1.477, 27.606], ["Ru", 1.317, 0.143, 27.606], ["Cu", 2.175, 1.506, 16.936], ["Cu", -0.312, 2.862, 16.902], ["Cu", 9.014, 0.092, 16.966], ["Cu", 4.389, 0.216, 16.89], ["Cu", 6.682, 4.096, 16.92], ["Cu", 4.424, 5.425, 16.931], ["Cu", 6.724, 1.562, 16.935], ["Cu", 2.143, 4.14, 16.902], ["Cu", 5.163, 3.95, 14.805], ["Cu", 3.156, 2.407, 14.739], ["Cu", 4.411, 2.778, 16.885], ["Cu", -1.729, 3.235, 14.745], ["Cu", 5.47, 1.639, 14.773], ["Cu", 7.082, 2.06, 12.61], ["Cu", 6.439, 4.446, 12.642], ["Cu", -3.545, 6.987, 12.562], ["Cu", 0.341, 1.434, 12.626], ["Cu", -0.401, 3.871, 12.622], ["Cu", -1.092, 6.359, 12.632], ["Cu", 2.85, 0.85, 12.624], ["Cu", 2.136, 3.266, 12.581], ["Cu", 1.401, 5.734, 12.558], ["Cu", 5.292, 0.213, 12.569], ["Cu", 4.592, 2.654, 12.658], ["Cu", 3.938, 5.095, 12.574], ["Cu", 3.169, 7.6, 12.554], ["Cu", 6.015, 3.068, 10.57], ["Cu", 5.351, 5.518, 10.579], ["Cu", 9.231, -0.007, 10.581], ["Cu", -0.717, 2.449, 10.587], ["Cu", -1.427, 4.927, 10.593], ["Cu", -2.134, 7.389, 10.594], ["Cu", 1.765, 1.839, 10.584], ["Cu", 1.047, 4.288, 10.575], ["Cu", 0.346, 6.761, 10.584], ["Cu", 4.261, 1.229, 10.57], ["Cu", 3.552, 3.691, 10.575], ["Cu", 2.842, 6.14, 10.575], ["Cu", 6.743, 0.622, 10.568], ["Ru", 5.937, 0.156, 19.055], ["Ru", 3.642, 6.814, 19.062], ["Ru", 5.948, 5.482, 19.069], ["Ru", -0.982, 4.142, 19.052], ["Ru", 1.31, 2.815, 19.064], ["Ru", 3.626, 1.471, 19.062], ["Ru", -0.978, 6.819, 19.074], ["Ru", 1.316, 5.479, 19.042], ["Ru", 3.629, 4.149, 19.054], ["Ru", 5.938, 2.803, 19.091], ["Ru", 8.255, 1.472, 19.079], ["Ru", 1.327, 0.141, 19.07], ["Ru", 4.404, 0.146, 21.149], ["Ru", 2.089, 6.811, 21.141], ["Ru", 4.401, 5.474, 21.155], ["Ru", 6.711, 4.145, 21.154], ["Ru", -0.217, 2.812, 21.157], ["Ru", 2.089, 1.482, 21.151], ["Ru", -2.528, 6.813, 21.157], ["Ru", -0.218, 5.477, 21.144], ["Ru", 2.09, 4.143, 21.154], ["Ru", 4.403, 2.814, 21.154], ["Ru", 6.712, 1.479, 21.161], ["Ru", 9.022, 0.143, 21.158], ["Ru", 5.943, 0.141, 23.308], ["Ru", 3.631, 6.812, 23.306], ["Ru", 5.943, 5.479, 23.31], ["Ru", -0.989, 4.146, 23.308], ["Ru", 1.322, 2.813, 23.311], ["Ru", 3.632, 1.478, 23.309], ["Ru", -0.986, 6.813, 23.308], ["Ru", 1.323, 5.481, 23.304], ["Ru", 3.631, 4.145, 23.308], ["Ru", 5.942, 2.813, 23.314], ["Ru", 8.254, 1.477, 23.31], ["Ru", 1.323, 0.144, 23.306], ["Cl", 0.588, 1.349, 15.121], ["Cl", -1.147, 6.75, 15.047], ["Cl", 4.753, 6.15, 14.668], ["Cl", 2.063, 7.745, 14.787], ["Cu", -2.539, 6.779, 16.964], ["Cu", 2.092, 6.811, 16.956], ["Cu", -0.254, 5.433, 16.902], ["Cl", 1.46, 4.472, 14.654]]}, "run_times": ["r²SCAN relaxation of a bulk crystal, in our DFT code, 2 runs (1 to 2 atoms): 5 to 7 s each on 8 vCPUs (AMD EPYC).", "r²SCAN relaxation of the bulk crystals on their common plane lattice, in our DFT code (1 atoms): 20 s on 8 vCPUs (AMD EPYC).", "search for the stack's forms with the learned potentials PET-MAD-XS and PET-MAD, 4 runs (133 to 134 atoms): 3,605 to 5,148 s each on 16 vCPUs (AMD EPYC).", "r²SCAN relaxation of the stack, in our DFT code, 13 runs (130 to 135 atoms): 539 to 1,677 s each on 16 vCPUs (AMD EPYC, AMD EPYC 9755, Intel Xeon, Intel Xeon 6975P-C, Intel Xeon Platinum 8375C, Intel Xeon Platinum 8488C).", "r²SCAN single point of a strained bulk crystal, in our DFT code (1 atoms): 28 s on 8 vCPUs (AMD EPYC).", "r²SCAN single point of a strained bulk crystal, in our DFT code (2 atoms): 17 s on 16 vCPUs (Intel Xeon).", "r²SCAN single point, in our DFT code, 3 runs (133 to 134 atoms): 75 to 102 s each on one H100.", "search for the weakest cut with the learned potentials PET-MAD-XS and PET-MAD, 4 runs (133 atoms): 271 to 411 s each on 16 vCPUs (AMD EPYC, Intel Xeon).", "r²SCAN relaxation of one of the parted halves, in our DFT code, 24 runs (53 to 80 atoms): 70 to 675 s each on 16 vCPUs (AMD EPYC, Intel Xeon, Intel Xeon 6975P-C, Intel Xeon Platinum 8375C).", "r²SCAN single point, in our DFT code, 2 runs (58 to 75 atoms): 772 to 1,524 s each on 16 vCPUs (Intel Xeon, Intel Xeon 6975P-C).", "PBEsol relaxation of a bulk crystal, in our DFT code, 2 runs (1 to 2 atoms): 5 to 10 s each on 8 vCPUs (AMD EPYC).", "PBEsol single point, in our DFT code, 2 runs (58 to 75 atoms): 424 to 829 s each on 16 vCPUs (Intel Xeon, Intel Xeon 6975P-C).", "RPBE relaxation of a bulk crystal, in our DFT code, 2 runs (1 to 2 atoms): 5 to 7 s each on 8 vCPUs (AMD EPYC).", "RPBE single point, in our DFT code, 2 runs (58 to 75 atoms): 594 to 676 s each on 16 vCPUs (Intel Xeon, Intel Xeon 6975P-C).", "PBEsol single point, in our DFT code (133 atoms): 948 s on 32 vCPUs (Intel Xeon).", "RPBE single point, in our DFT code (133 atoms): 824 s on 32 vCPUs (AMD EPYC).", "r²SCAN transmission in our DFT code, 5 runs (270 to 271 atoms): 159 to 526 s each on one H100.", "PBEsol transmission in our DFT code (270 atoms): 141 s on one H100.", "LAK transmission in our DFT code (270 atoms): 239 s on one H100."]}